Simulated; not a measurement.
{"material": "amorphous SiO₂/largely crystalline HfO₂ with an oxide layer of 75% Mo and 25% Gd", "family": "dipole layers between amorphous silica and largely crystalline hafnia", "design": {"dopant": "Mo", "codopant": "Gd", "share": 25}, "added_cations_1e14_per_cm2": {"Gd": 1.81, "Mo": 5.44}, "method": "Learned potentials made this structure. NEP89 quenched the two films, and PET-MAD relaxed them, and then, with every mass set to 25 u, melted the middle of the stack at 5000 K, held it at 3200 K for 4.5 ps, cooled it to 1400 K in 9 ps and then to 100 K, and relaxed it. r²SCAN in VASP at 420 eV (PAW, Γ point, dipole correction) then relaxed it for up to 12 steps, towards 0.12 eV/Å. Atoms tagged 0 stayed where the potentials put them, and those tagged 2 moved as one body. A threshold shift is the vacuum step of a blank, which is the same stack with a layer of HfO₂, less this stack's. The learned potential is poor for open 4f shells, so it melted Y in place of Gd, and only the DFT relaxation tells the two apart. There Gd is trivalent, with its 4f electrons held in the core, so their levels are left out of the gap. Our DFT code has no PAW file of Eu, Gd or Yb with 4f in the core, so VASP calculated these cells. The undoped ones are our DFT code's.", "check_against_measurements": "This method missed its check: for six elements, differences between mean shifts were 0.32 V off, where 0.25 was allowed and predicting no change gives 0.44. That supports a large change's direction, and not its size. The other quantities are unchecked. Measured with Gd alone, in other stacks: about −0.35 V from a cap of unknown dose, though +0.11 V without the gate's silicon overlayer (Caraveo-Frescas et al., Applied Physics Letters, 2012). No measured shift was compared for Mo.", "limits": "There is no silicon channel, gate metal or fixed charge, and the layer was put at the interface by hand. The potentials have no explicit long-range electrostatics. PET-MAD's energies favour large dipoles more than r²SCAN's do, so it probably exaggerates differences between layers. The slab's free faces can set its gap. The melt's height is fixed by an assumed volume for each oxide, which the added thickness mostly repeats.", "note": "This is one small glass. Its step scatters from glass to glass by 0.6 to 1.2 V, depending on the layer, so only the mean of many is a prediction. A state's shares are of its weight inside VASP's PAW spheres, and another division would give other shares.", "zero_of_the_shifts": "The blank only adds HfO₂ to HfO₂, which should shift nothing, yet its vacuum step lies 0.26 ± 0.05 V from that of the stack with no layer, for an unknown cause. So the zero of these shifts is unsure by about that much, and those from the blank were mostly more negative than the measured ones.", "threshold_shift_of_all_cells_V": {"mean": -0.372, "standard_error": 0.076, "cells": 127, "mean_from_the_stack_with_no_layer": -0.111}, "r2SCAN": {"vacuum_step_hafnia_less_silica_eV": -1.946, "slab_gap_eV": 1.64, "highest_filled_state_shares": {"Si": 0.01, "O": 0.97, "Hf": 0.0, "Mo": 0.0, "Gd": 0.02}, "lowest_empty_state_shares": {"Si": 0.0, "O": 0.24, "Hf": 0.01, "Mo": 0.74, "Gd": 0.01}, "threshold_shift_V": -0.029, "largest_force_left_eV_per_angstrom": 0.212, "dopants": {"Gd": {"effective_coordination_number": 4.89, "oxygen_bond_angstrom": 2.213, "share_of_its_oxygens_on_Si": 0.3, "share_of_its_oxygens_on_Hf": 0.6}, "Mo": {"effective_coordination_number": 3.96, "oxygen_bond_angstrom": 1.79, "share_of_its_oxygens_on_Si": 0.12, "share_of_its_oxygens_on_Hf": 0.5}}, "Si_O_Si_bridges": 44, "oxygens_on_one_Si": 8, "O_O_bonds": 0}, "structure_from_the_learned_potentials": {"cell_angstrom": [10.5, 10.5, 31.0], "elements": "Si Si O O O Si O Si Si O O Si O O Si O O O O O O Si O O Si Si Si Si O O O Si O O O O Si O Si O O O O O Si O O O Si O O Si O Si O O Si O O O Si O Si O O O O O Si O Si O O O O Hf O Hf O Hf O O Hf O Hf Hf O O Hf O O O Hf O Hf O Hf O O O Hf O Hf O Hf Hf O Hf O O O O O O O O O O O O Hf O O O O Hf Hf O O Hf O O O Hf Hf Hf O Hf O O Hf O O O O O O O Mo O Mo O O O Mo O O O O O Mo O Mo Gd O O O O O Gd O Mo O", "tags": "01101100010001111011011010111101100111011111110010010011101000001100010021211111222212222112121221111122111221211121212122121212122221222111221111111111111111111111111111111", "positions_angstrom": [[5.265, 9.789, 6.535], [7.595, 5.751, 9.613], [2.625, 6.455, 12.687], [4.364, 3.748, 6.94], [8.665, 5.154, 10.69], [1.769, 5.066, 12.792], [2.082, 4.79, 7.59], [4.171, 7.804, 8.548], [0.012, 1.104, 7.262], [5.09, 10.491, 11.295], [4.382, 6.175, 8.268], [0.307, 8.926, 6.27], [2.952, 1.602, 7.745], [7.91, 1.001, 12.665], [9.851, 8.364, 11.537], [8.102, 3.567, 13.112], [6.739, 5.842, 12.966], [5.263, 8.869, 7.912], [9.684, 2.771, 11.235], [10.116, 9.755, 12.372], [6.665, 4.502, 9.06], [3.765, 9.754, 10.851], [1.794, 2.924, 9.501], [0.81, 10.486, 6.373], [0.416, 9.821, 13.791], [8.231, 9.89, 6.507], [1.998, 7.931, 12.524], [7.156, 7.183, 12.137], [2.849, 3.882, 12.7], [1.427, 0.573, 13.918], [0.596, 0.721, 8.76], [6.843, 4.402, 13.608], [1.138, 4.979, 14.278], [3.448, 6.298, 5.899], [4.139, 8.991, 5.609], [8.768, 7.462, 12.342], [2.798, 1.239, 14.501], [7.173, 2.596, 10.785], [2.056, 1.378, 9.078], [2.99, 9.153, 12.172], [9.293, 8.475, 10.041], [9.82, 9.837, 15.004], [6.805, 6.831, 10.556], [5.481, 3.533, 13.501], [10.027, 4.275, 10.669], [3.867, 1.631, 13.254], [1.498, 8.148, 5.479], [10.365, 4.466, 9.066], [8.26, 2.385, 11.969], [6.758, 9.815, 5.848], [2.825, 8.132, 7.69], [5.992, 3.29, 9.984], [8.307, 6.558, 8.36], [2.994, 7.885, 6.082], [3.958, 8.324, 10.043], [2.794, 0.353, 10.09], [4.233, 3.116, 12.558], [8.932, 0.849, 6.899], [0.829, 7.716, 11.412], [9.318, 9.075, 5.581], [3.603, 5.219, 7.16], [0.397, 2.699, 7.151], [4.455, 2.186, 7.546], [5.073, 0.924, 6.709], [4.769, 3.479, 11.069], [0.676, 4.897, 11.62], [5.297, 2.321, 8.945], [10.45, 8.149, 7.688], [1.056, 3.74, 8.26], [6.377, 8.41, 12.75], [9.045, 8.014, 8.518], [8.076, 9.159, 7.94], [2.076, 5.772, 25.461], [3.758, 9.983, 19.982], [9.071, 5.772, 25.458], [8.907, 8.786, 19.957], [8.229, 4.713, 17.452], [3.884, 6.107, 21.396], [3.902, 7.479, 19.894], [7.29, 0.868, 21.403], [9.064, 2.963, 25.517], [2.07, 0.522, 25.467], [0.322, 1.814, 25.095], [0.326, 0.56, 23.512], [9.053, 3.383, 20.292], [9.078, 9.651, 23.998], [9.076, 0.524, 25.469], [0.321, 3.287, 23.709], [3.823, 7.062, 25.093], [10.182, 2.003, 16.544], [9.173, 7.204, 21.256], [5.573, 8.212, 25.52], [7.297, 6.143, 21.428], [5.569, 0.522, 25.454], [2.194, 8.623, 20.145], [7.331, 0.555, 23.511], [2.074, 4.4, 23.99], [9.024, 4.694, 21.877], [2.106, 4.691, 21.849], [1.873, 3.3, 17.942], [1.888, 4.388, 15.976], [5.543, 9.94, 21.844], [9.068, 4.398, 23.992], [7.309, 5.808, 23.511], [0.401, 5.988, 21.362], [3.779, 0.897, 21.394], [9.191, 1.948, 21.674], [5.566, 4.402, 23.994], [2.076, 2.964, 25.518], [1.1, 6.895, 19.431], [2.073, 8.214, 25.519], [0.301, 9.588, 19.919], [2.026, 9.93, 21.846], [5.559, 1.924, 21.609], [7.328, 8.533, 23.708], [9.036, 9.898, 21.784], [5.568, 5.77, 25.472], [7.244, 9.954, 19.941], [3.811, 0.553, 23.506], [1.889, 1.96, 21.464], [5.574, 9.644, 23.99], [5.566, 2.962, 25.518], [2.042, 7.228, 21.665], [3.824, 8.529, 23.701], [7.545, 4.95, 19.78], [3.818, 1.813, 25.087], [2.221, 3.508, 20.121], [3.82, 3.276, 23.693], [5.642, 4.775, 21.791], [7.322, 7.062, 25.095], [0.326, 8.533, 23.698], [0.328, 5.81, 23.506], [7.316, 3.282, 23.699], [0.309, 0.627, 21.381], [0.326, 7.066, 25.089], [2.075, 9.65, 23.992], [3.827, 5.806, 23.51], [5.472, 8.776, 20.143], [3.955, 8.038, 15.764], [5.649, 7.312, 21.645], [7.319, 1.816, 25.089], [9.078, 8.212, 25.521], [2.446, 6.197, 16.849], [7.195, 9.818, 15.486], [7.099, 7.452, 19.569], [0.223, 5.203, 17.026], [0.053, 1.804, 19.431], [2.343, 2.515, 15.372], [8.589, 9.076, 16.173], [3.742, 4.792, 19.868], [0.904, 6.772, 17.556], [0.079, 7.937, 16.558], [9.345, 7.018, 18.595], [5.598, 3.244, 17.561], [3.641, 9.298, 16.82], [2.368, 8.553, 17.928], [7.463, 2.243, 19.845], [8.805, 9.651, 17.801], [6.883, 4.593, 15.249], [0.307, 4.43, 20.004], [5.568, 4.609, 16.509], [5.811, 6.027, 17.569], [7.817, 6.235, 18.067], [5.566, 3.398, 19.96], [1.269, 8.434, 13.905], [3.674, 0.18, 15.41], [3.73, 2.191, 19.802], [4.009, 4.631, 15.738], [5.063, 9.33, 17.844], [6.12, 10.426, 13.127], [1.861, 0.409, 17.402], [0.854, 1.766, 17.737], [7.901, 7.369, 16.478]]}, "structure_after_r2SCAN": {"cell_angstrom": [10.5, 10.5, 31.0], "elements": "Si Si O O O Si O Si Si O O Si O O Si O O O O O O Si O O Si Si Si Si O O O Si O O O O Si O Si O O O O O Si O O O Si O O Si O Si O O Si O O O Si O Si O O O O O Si O Si O O O O Hf O Hf O Hf O O Hf O Hf Hf O O Hf O O O Hf O Hf O Hf O O O Hf O Hf O Hf Hf O Hf O O O O O O O O O O O O Hf O O O O Hf Hf O O Hf O O O Hf Hf Hf O Hf O O Hf O O O O O O O Mo O Mo O O O Mo O O O O O Mo O Mo Gd O O O O O Gd O Mo O", "tags": "01101100010001111011011010111101100111011111110010010011101000001100010021211111222212222112121221111122111221211121212122121212122221222111221111111111111111111111111111111", "positions_angstrom": [[5.265, 9.789, 6.535], [7.584, 5.767, 9.603], [2.609, 6.619, 12.751], [4.364, 3.748, 6.94], [8.658, 5.191, 10.686], [1.743, 5.234, 12.764], [2.082, 4.79, 7.59], [4.171, 7.804, 8.548], [0.012, 1.104, 7.262], [5.139, 10.569, 11.173], [4.382, 6.175, 8.268], [0.307, 8.926, 6.27], [2.952, 1.602, 7.745], [7.966, 1.055, 12.675], [9.887, 8.475, 11.508], [8.087, 3.617, 13.119], [6.808, 5.943, 12.94], [5.263, 8.869, 7.912], [9.708, 2.85, 11.265], [10.13, 9.903, 12.292], [6.665, 4.502, 9.06], [3.806, 9.797, 10.813], [1.797, 2.925, 9.503], [0.81, 10.486, 6.373], [0.391, 10.049, 13.721], [8.231, 9.89, 6.507], [2.034, 8.108, 12.558], [7.211, 7.273, 12.1], [2.86, 4.085, 12.671], [1.38, 0.82, 13.864], [0.596, 0.721, 8.76], [6.861, 4.507, 13.587], [1.062, 5.148, 14.228], [3.448, 6.298, 5.899], [4.139, 8.991, 5.609], [8.822, 7.562, 12.33], [2.731, 1.504, 14.461], [7.169, 2.616, 10.803], [2.056, 1.378, 9.078], [3.099, 9.264, 12.206], [9.318, 8.507, 10.023], [9.749, 10.128, 14.89], [6.827, 6.888, 10.534], [5.458, 3.699, 13.49], [10.034, 4.34, 10.665], [3.818, 1.813, 13.222], [1.498, 8.148, 5.479], [10.365, 4.466, 9.066], [8.281, 2.442, 11.972], [6.758, 9.815, 5.848], [2.825, 8.132, 7.69], [5.996, 3.297, 9.973], [8.307, 6.558, 8.36], [2.994, 7.885, 6.082], [3.956, 8.342, 10.043], [2.786, 0.36, 10.093], [4.219, 3.282, 12.53], [8.932, 0.849, 6.899], [0.892, 7.888, 11.422], [9.318, 9.075, 5.581], [3.603, 5.219, 7.16], [0.397, 2.699, 7.151], [4.455, 2.186, 7.546], [5.073, 0.924, 6.709], [4.779, 3.567, 11.043], [0.676, 5.04, 11.574], [5.297, 2.321, 8.945], [10.45, 8.149, 7.688], [1.056, 3.74, 8.26], [6.432, 8.505, 12.714], [9.045, 8.014, 8.518], [8.076, 9.159, 7.94], [2.013, 6.312, 25.314], [3.695, 10.458, 19.838], [9.009, 6.312, 25.31], [8.852, 9.267, 19.832], [8.304, 5.092, 17.421], [3.813, 6.604, 21.265], [3.84, 7.969, 19.782], [7.234, 1.361, 21.271], [9.002, 3.502, 25.37], [2.008, 1.061, 25.32], [0.26, 2.353, 24.948], [0.264, 1.1, 23.364], [9.005, 3.854, 20.196], [9.015, 10.19, 23.85], [9.014, 1.063, 25.321], [0.259, 3.826, 23.561], [3.761, 7.601, 24.946], [10.077, 2.458, 16.423], [9.122, 7.69, 21.115], [5.51, 8.751, 25.373], [7.231, 6.652, 21.307], [5.506, 1.061, 25.306], [2.136, 9.106, 20.008], [7.269, 1.094, 23.363], [2.012, 4.939, 23.842], [8.967, 5.2, 21.75], [2.04, 5.205, 21.72], [1.846, 3.697, 17.857], [1.876, 4.706, 15.92], [5.465, 10.444, 21.707], [9.006, 4.937, 23.844], [7.247, 6.348, 23.364], [0.342, 6.482, 21.229], [3.711, 1.37, 21.253], [9.134, 2.441, 21.58], [5.504, 4.941, 23.846], [2.013, 3.503, 25.37], [1.09, 7.348, 19.288], [2.011, 8.754, 25.372], [0.246, 10.042, 19.804], [1.974, 10.436, 21.703], [5.497, 2.403, 21.473], [7.265, 9.072, 23.561], [8.981, 10.4, 21.643], [5.506, 6.309, 25.324], [7.189, 10.424, 19.841], [3.749, 1.092, 23.358], [1.802, 2.449, 21.331], [5.512, 10.183, 23.843], [5.503, 3.502, 25.37], [1.965, 7.739, 21.523], [3.762, 9.068, 23.553], [7.494, 5.429, 19.69], [3.756, 2.352, 24.94], [2.149, 3.985, 20.009], [3.758, 3.816, 23.545], [5.575, 5.298, 21.663], [7.26, 7.601, 24.948], [0.264, 9.072, 23.551], [0.265, 6.349, 23.359], [7.253, 3.822, 23.551], [0.245, 1.117, 21.253], [0.264, 7.605, 24.942], [2.013, 10.189, 23.844], [3.765, 6.345, 23.362], [5.423, 9.256, 20.012], [4.161, 8.279, 15.687], [5.591, 7.81, 21.505], [7.256, 2.355, 24.942], [9.016, 8.751, 25.373], [2.392, 6.599, 16.598], [7.121, 10.176, 15.431], [7.07, 7.918, 19.448], [0.228, 5.562, 16.969], [-0.077, 2.277, 19.336], [2.308, 2.794, 15.331], [8.525, 9.421, 16.09], [3.644, 5.287, 19.753], [0.89, 7.158, 17.421], [-0.008, 8.293, 16.453], [9.314, 7.404, 18.497], [5.567, 3.494, 17.469], [3.743, 9.545, 16.707], [2.376, 8.917, 17.735], [7.431, 2.724, 19.746], [8.76, 10.04, 17.709], [6.909, 4.747, 15.225], [0.248, 4.907, 19.896], [5.552, 4.865, 16.428], [5.805, 6.274, 17.512], [7.8, 6.607, 18.0], [5.498, 3.88, 19.828], [1.277, 8.684, 13.902], [3.582, 0.448, 15.414], [3.648, 2.671, 19.7], [3.979, 4.925, 15.669], [5.115, 9.665, 17.805], [6.112, 10.54, 13.056], [1.592, 0.755, 17.369], [0.732, 2.203, 17.639], [7.829, 7.722, 16.391]]}, "run_times": ["melt and quench of 2 cells with the learned potential PET-MAD, 64 runs (173 atoms): 2,677 to 6,083 s each on 4 vCPUs (AMD EPYC, Intel Xeon).", "r²SCAN relaxation in VASP, 128 runs (173 atoms): 1,698 to 10,120 s each on 16 vCPUs (AMD EPYC, Intel Xeon).", "HSE06 single point in VASP, 4 runs (173 atoms): 1,449 to 2,208 s each on 16 vCPUs (AMD EPYC, Intel Xeon)."]}